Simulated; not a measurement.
{"formula": "V2Mn3Al", "space_group": "Cmmm", "property": "relaxed structure and formation energy", "method": {"name": "r²SCAN", "program": "dft", "known_error": "On magnetic metals in our tests, it missed measured formation enthalpies by 0.08 eV per atom and volumes by 2% on average. Its competing phases and elements may have used any of our builds. Put on one zero, their energies agreed within 0.13 meV per atom in nine of ten, but about one magnetic run in fifty ended in another state."}, "notes": ["A learned potential took the relaxation's first steps, and DFT finished it. No distortion of lower symmetry was looked for, except any that an order of spins or orbitals brings, so the crystal may be unstable against one.", "The hull is built from a list of measured and predicted phases of these elements, in the same method. Most of those were relaxed by a learned potential and then loosely by DFT, which in a few left the potential's cell as it was.", "In our tests the cohesive energies of 22 transition metals missed by 0.4 eV per atom on average, and a compound carries its elements' errors in proportion.", "The states at the Fermi level are averaged over about 0.1 eV.", "A label such as Mn1 counts that element's sites, in the structure's order.", "The formation energy is relative to bcc V, antiferromagnetic δ-Mn (lower in r²SCAN than its usual form) and fcc Al.", "Our list of phases has no other structure of this formula, so none was compared.", "r²SCAN can give a metal moments that are too large, or that the real one lacks, and can choose the wrong order.", "r²SCAN's large moments on V or Mn made several metals' volumes over 5% too large in our tests."], "structure": {"cell": {"a": 4.242, "b": 12.73, "c": 3.04}, "sites": [["V", "4i", 0, 0.3374, 0], ["Mn", "2c", 0.5, 0, 0.5], ["Mn", "4j", 0, 0.1697, 0.5], ["Al", "2a", 0, 0, 0]], "relaxed_in": "r²SCAN", "before_relaxation": {"source": "a calculated one from the Alexandria database", "space_group": "Cmmm", "cell": {"a": 4.088, "b": 12.227, "c": 2.923}, "sites": [["V", "4i", 0, 0.3373, 0], ["Mn", "2c", 0.5, 0, 0.5], ["Mn", "4j", 0, 0.1718, 0.5], ["Al", "2a", 0, 0, 0]]}}, "values": {"formation_energy_eV_per_atom": -0.311, "energy_above_hull_meV_per_atom": 3, "cohesive_energy_eV_per_atom": 4.08, "band_gap_eV": 0.0, "states_at_fermi_level_per_eV_per_atom": 0.31, "unenhanced_sommerfeld_coefficient_mJ_per_K2_per_mol_of_atoms": 0.74, "density_g_per_cm3": 5.94, "volume_Å3_per_atom": 13.68, "magnetic_order": "ferrimagnetic", "kind_of_order_is_decided_in_this_method": true, "net_moment_μB_per_formula_unit": 4.05, "dimensions_of_bonding": 3, "is_polar": false, "nearest_neighbours_Å": {"V–Mn": 2.57, "Mn–Al": 2.61}, "neighbours": {"V": "8 Mn (2 at 2.57, 4 at 2.61 and 2 at 2.62 Å), 2 Al at 2.96 Å and 4 V (2 at 3.04 and 2 at 3.07 Å)", "Mn1": "4 V at 2.57 Å, 4 Al at 2.61 Å and 6 Mn (4 at 3.03 and 2 at 3.04 Å)", "Mn2": "6 V (4 at 2.61 and 2 at 2.62 Å), 2 Al at 2.64 Å and 6 Mn (2 at 2.95, 2 at 3.03 and 2 at 3.04 Å)", "Al": "8 Mn (4 at 2.61 and 4 at 2.64 Å), 4 V at 2.96 Å and 2 Al at 3.04 Å"}, "lowest_mixture_of_other_formulas": [{"formula": "Mn2VAl", "space_group": "Fm-3m", "share_of_atoms": 0.667, "formation_energy_eV_per_atom": -0.359, "structure_is_from": "the Materials Project"}, {"formula": "VMn", "space_group": "Pm-3m", "share_of_atoms": 0.333, "formation_energy_eV_per_atom": -0.224, "structure_is_from": "the Materials Project"}], "energy_above_that_mixture_meV_per_atom": 3}, "notes_on_the_results": {"notes": ["The relaxed crystal is itself among the listed phases, one from Alexandria."]}, "run_times": {"relaxation_and_ground_state": ["The learned potential PET-OMat, first guess at the structure, which DFT may not use (6 atoms): 7 s on 4 vCPUs (Intel Xeon).", "r²SCAN single point (6 atoms, 120 k-points, spin-polarised): 50 s on 4 vCPUs (Intel Xeon Platinum 8259CL).", "r²SCAN relaxation (6 atoms, 486 k-points, spin-polarised, 8 steps): 28 s on 4 vCPUs (Intel Xeon 6975P-C).", "r²SCAN single point, 17 runs (spin-polarised, light settings): from 13 s (6 atoms, 384 k-points) to 40 s (12 atoms, 192 k-points) on 4 vCPUs (AMD EPYC), summing to 6.5 min.", "r²SCAN single point, 13 runs (12 atoms, spin-polarised): from 7 s to 22 s (both of those: 192 k-points, light settings) on 16 vCPUs (AMD EPYC), summing to 2.6 min.", "r²SCAN single point (6 atoms, 1,080 k-points, spin-polarised): 18 s on 4 vCPUs (Intel Xeon 6975P-C).", "r²SCAN relaxation (12 atoms, 243 k-points, spin-polarised, 10 steps): 5.7 min on 16 vCPUs (AMD EPYC).", "r²SCAN single point with band energies (6 atoms, 1,080 k-points, bands at 415 k-points, spin-polarised): 38 s on 4 vCPUs (AMD EPYC).", "Together these used 2.8 vCPU-hours."]}}